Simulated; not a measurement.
{"formula": "Cs6GaSb3", "space_group": "P2_1/m", "property": "vacancy", "of": {"defect": "Sb vacancy", "site": ["Sb", "2e", 0.0714, 0.25, 0.7675], "charge": 0}, "method": {"name": "r²SCAN+rVV10 supercell, relaxed in a fixed cell", "program": "dft", "known_error": "In 25 pure metals the vacancy's energy was 0.3 eV from the measured one on average and up to 1.1 eV off, and five vacancies other than O's in compounds with a gap were 0.2 to 1.1 eV too low; no alloy or metallic compound was checked, and of magnetic compounds only two oxides, whose O vacancies were 0.3 and 0.9 eV too high."}, "notes": ["It is in a supercell of 60 atoms that repeats every 10.8 Å.", "In the compound the chemical potential of Sb is at most its element's, and wherever it is lower, the vacancy costs less by as much.", "Only the neutral defect was calculated, though in a crystal with a gap a charged one may cost less.", "An element's sites are numbered in the order in which the structure lists them.", "The values leave out spin–orbit coupling.", "The remaining notes are on the crystal's structure and ground state.", "Without spin–orbit coupling, a narrow gap in r²SCAN+rVV10 of a compound of Sb, Te, Hg or Tl can be too wide as well as too narrow."], "structure": {"cell": {"a": 10.785, "b": 6.456, "c": 12.675, "beta": 101.21}, "sites": [["Cs", "2e", 0.0437, 0.25, 0.0789], ["Cs", "2e", 0.0522, 0.25, 0.4455], ["Cs", "2e", 0.3692, 0.25, 0.9811], ["Cs", "2e", 0.378, 0.25, 0.3253], ["Cs", "2e", 0.4018, 0.25, 0.6343], ["Cs", "2e", 0.7406, 0.25, 0.2162], ["Ga", "2e", 0.8249, 0.25, 0.7206], ["Sb", "2e", 0.0714, 0.25, 0.7675], ["Sb", "2e", 0.6901, 0.25, 0.876], ["Sb", "2e", 0.7127, 0.25, 0.5178]], "relaxed_in": "r²SCAN+rVV10", "starting_structure": "a measured one from the Crystallography Open Database"}, "values": {"formation_energy_with_its_atom_put_in_its_element_eV": 2.67, "the_same_with_no_atom_moved_eV": 2.97, "element_as": "rhombohedral Sb (space group R-3m)", "change_of_net_moment_muB": 1.0}, "ground_state": {"method": "r²SCAN+rVV10", "program": "dft", "energy_above_hull_meV_per_atom": 0, "magnetic_order": "none"}, "notes_on_the_results": {"notes": ["Of the sites that DFT relaxed, the cheapest is Sb1.", "Relaxing moves the nearest atom, Ga, by 0.49 Å inwards.", "The crystal's gap in r²SCAN+rVV10 is 1.00 eV, and the vacancy leaves 1.0 electrons in levels about 0.2 eV under the conduction band. Further filled levels lie up to about 0.1 eV above the valence band. In so small a cell, the vacancy's energy can lie 0.5 eV from a lone one's.", "A learned potential (PET-OMat) gave DFT its first guesses, and found no other low minimum by pushing the atoms around this vacancy. From the undistorted crystal, DFT reached the same energy. Also relaxed: Sb3, 0.07 eV higher (its largest move is Ga's 0.41 Å and its highest filled level lies about 0.9 eV above the valence band); Sb2, 0.22 eV higher (its largest move is Cs's 0.21 Å and its highest filled level lies about 0.8 eV above the valence band)."]}, "run_times": {"this_property": ["The learned potential PET-OMat, relaxations of a supercell with a vacancy (59 atoms, 3 defect positions): 48 s on 16 vCPUs (AMD EPYC).", "r²SCAN+rVV10 relaxation in a fixed cell, 11 runs (3 k-points): from 31 s (59 atoms, 6 steps) to 90 s (59 atoms, spin-polarised, 6 steps) on 16 vCPUs (AMD EPYC), summing to 10 min.", "r²SCAN+rVV10 single point, 17 runs: from 9 s (20 atoms, 24 k-points) to 1.8 min (59 atoms, 8 k-points, spin-polarised) on 16 vCPUs (AMD EPYC), summing to 14 min.", "r²SCAN+rVV10 single point (20 atoms, 9 k-points): 16 s on 4 vCPUs (AMD EPYC).", "Together these used 6.7 vCPU-hours.", "Its runs, timed or not, include those on the perfect crystal, but not any shared ones behind its element's energy."]}}